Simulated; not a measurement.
{"formula": "SrCaCoN2", "space_group": "C2/m", "property": "lattice thermal conductivity", "of": {"temperature_K": 300}, "method": {"name": "the phonons' Boltzmann equation with three-phonon, four-phonon and isotope scattering but none by spins, and wave-like tunnelling between branches, on forces from r²SCAN", "program": "The DFT code, phono3py 4.13 and FourPhonon 1.3, with our own scripts for the force constants", "known_error": "In our test of r²SCAN near 300 K on 44 crystals that are bonded in three dimensions, it lay typically 13% above single crystals' measured values and 50% above polycrystals', and one in ten was off by a factor of 2. None of those was a metal or a magnet, or held hydrogen."}, "notes": ["Sr and Ca are ordered here on sites with like surroundings, over which a real sample may mix them at random. The conductivity is the ordered model's. Scattering by disorder is left out, so the disordered alloy's may be several times lower, above all where it mixes unlike masses.", "The conductivity is a mean over directions, for the perfect lattice as it is at 0 K, whether or not that survives to this temperature.", "The force constants were fitted to the forces in 70 randomly displaced supercells, with Born charges found by perturbation theory with PBEsol+U, on the crystal as relaxed in that, with a U of 3.32 eV on Co.", "The forces are those of the antiferromagnetic state that was calculated, at 0 K. Heat that the spins carry is left out, and so is their scattering of phonons. That scattering would lower the lattice's part, above all where the spins are disordered. In our test at 300 K, MnF₂, MnO and MnTe, and NiO and Fe₂O₃ with a U, came out at 0.7 to 1.4 times their measured conductivities, but Cr₂O₃ at 3.4 times.", "The strongest bonds set the cubic forces' share, which says little of a loosely held atom.", "The carriers' medians are weighted by the heat that each mode carries, and that of the free path needn't be the product of the other two. These medians follow whichever modes still carry the heat, so more scattering can raise them.", "Branches are counted from the lowest at each wavevector.", "The phonons' mesh has 770 wavevectors, and a listed mode's share of the heat is that of all its equivalent wavevectors together. The modes nearest Γ also stand for the longer waves that the mesh misses, so their shares, and those of the lowest frequencies, depend on the mesh.", "Tunnelling between branches is in the conductivity, and is left out of the shares of the heat and of the medians.", "The heat capacity and the diffusivity too are the vibrations' alone.", "Wavevectors q are in the reciprocal axes of the conventional cell.", "The remaining notes are on the crystal's structure and ground state.", "r²SCAN can choose the wrong magnetic order, or give one to a crystal that really has none."], "caution": "The crystal's structure or ground state is in some doubt; see the notes after the results.", "values": {"conductivity_W_per_m_K": 6.7, "conductivity_by_axis_W_per_m_K": {"a": 5.0, "b": 7.1, "c": 5.5}, "principal_conductivities_W_per_m_K": [4.4, 7.1, 8.6], "isotopically_pure_conductivity_W_per_m_K": 6.7, "conductivity_in_100_nm_grains_W_per_m_K": 4.5, "conductivity_by_axis_within_one_100_nm_grain_W_per_m_K": {"a": 3.4, "b": 4.6, "c": 4.0}, "frequency_below_which_heat_is_carried_in_100_nm_grains_cm-1": {"50%": 73, "90%": 147}, "percent_of_heat_by_the_lowest_three_branches_in_100_nm_grains": 75, "lattice_thermal_diffusivity_mm2_per_s": 3.3, "isochoric_heat_capacity_MJ_per_m3_K": 2.04, "heat_carriers": {"median_free_path_nm": 33, "median_speed_km_per_s": 2.8, "median_lifetime_ps": 9.5, "percent_of_heat_capacity_that_carries_half_the_heat": 1.5}, "frequency_below_which_heat_is_carried_cm-1": {"50%": 59, "90%": 132}, "percent_of_heat_by_frequency_cm-1": {"0 to 20": 10, "20 to 40": 19, "40 to 60": 21, "60 to 80": 18, "80 to 100": 12, "100 to 120": 6, "120 to 140": 5, "140 to 160": 3, "160 to 180": 1, "over 180": 4}, "percent_of_heat_by_branch": {"1": 28, "2": 30, "3": 24, "4": 3, "5": 3, "6": 2, "7 to 30": 10}, "modes_that_carry_the_most_heat": [{"branch": 2, "at": "q = (0, 1/11, 0)", "equivalent_wavevectors": 2, "frequency_cm-1": 16, "speed_km_per_s": 2.6, "lifetime_ps": 280, "percent_of_heat": 3.2}, {"branch": 1, "at": "q = (1/5, 0, 0)", "equivalent_wavevectors": 2, "frequency_cm-1": 19, "speed_km_per_s": 2.7, "lifetime_ps": 170, "percent_of_heat": 2.3}, {"branch": 3, "at": "q = (1/5, 1/11, 0)", "equivalent_wavevectors": 4, "frequency_cm-1": 49, "speed_km_per_s": 5.1, "lifetime_ps": 28, "percent_of_heat": 2.2}, {"branch": 3, "at": "q = (0, 1/11, 1/7)", "equivalent_wavevectors": 4, "frequency_cm-1": 55, "speed_km_per_s": 5.3, "lifetime_ps": 20, "percent_of_heat": 1.8}, {"branch": 3, "at": "q = (0, 1/11, 0)", "equivalent_wavevectors": 2, "frequency_cm-1": 38, "speed_km_per_s": 6.1, "lifetime_ps": 28, "percent_of_heat": 1.7}, {"branch": 1, "at": "q = (1/5, 0, −1/7)", "equivalent_wavevectors": 2, "frequency_cm-1": 18, "speed_km_per_s": 2.6, "lifetime_ps": 130, "percent_of_heat": 1.7}, {"branch": 3, "at": "q = (1/5, 1/11, −1/7)", "equivalent_wavevectors": 4, "frequency_cm-1": 48, "speed_km_per_s": 5.5, "lifetime_ps": 18, "percent_of_heat": 1.6}, {"branch": 2, "at": "q = (1/5, 1/11, −1/7)", "equivalent_wavevectors": 4, "frequency_cm-1": 27, "speed_km_per_s": 3.3, "lifetime_ps": 45, "percent_of_heat": 1.5}], "heat_capacity_weighted_anharmonic_linewidth_percent_of_frequency": 2.1, "cubic_forces_at_classical_thermal_displacements_percent_of_harmonic": 21, "four_phonon_percent_of_heat_carrying_phonons_scattering": 6, "tunnelling_percent_of_conductivity": 3}, "structure": {"cell": {"a": 11.539, "b": 4.99, "c": 7.439, "beta": 127}, "sites": [["Sr", "4i", 0.0669, 0, 0.2934], ["Ca", "4i", 0.3186, 0, 0.9399], ["Co", "4i", 0.3713, 0, 0.3739], ["N", "4i", 0.1915, 0, 0.1033], ["N", "4i", 0.4777, 0, 0.6769]], "relaxed_in": "r²SCAN", "starting_structure": "a calculated one, made by putting other elements into a structure from the Materials Project or the Crystallography Open Database and relaxing it with the learned potential PET-OMat"}, "ground_state": {"method": "r²SCAN", "program": "dft", "energy_above_hull_meV_per_atom": 42, "magnetic_order": "antiferromagnetic"}, "notes_on_the_results": {"notes": ["The direction of the lowest principal value lies 22° from a.", "The conductivity would be 6% higher without four-phonon scattering, and 3% lower in the relaxation-time approximation.", "Our own correction for the longest sound waves, which phono3py's mesh samples poorly, gives 12% of the conductivity.", "The grains' walls are taken to scatter every phonon. The conductivity in grains includes 0.19 W/(m K) of tunnelling, which was calculated again with the walls' scattering added to the modes' widths. The values by axis within one grain include tunnelling.", "By the fitted force constants, the lowest optical mode at Γ is 98 cm⁻¹, moving the atoms mostly along b, with 52% of its kinetic energy on Sr, 34% on Co and 11% on N; and the lowest mode of the waves that double the cell, at q = (1, 0, 1/2), is 36 cm⁻¹, with 37% of its kinetic energy on Co, 30% on Ca, 17% on Sr and 15% on N. Under 40 cm⁻¹ the fit can be off by tens of cm⁻¹, and can hide a weak instability. A mode can be low because its atoms are heavy, so these shares needn't show which atom is held most loosely.", "A separate calculation of its harmonic spectrum, by frozen waves, found no imaginary mode at its own wavevectors.", "The remaining notes are on the crystal's structure and ground state.", "Without a U, the gap in r²SCAN of a compound with moments on an open d shell can be several times too narrow."]}, "run_times": {"this_property": ["Drawing of randomly displaced supercells: 2 s on 4 vCPUs (AMD EPYC).", "r²SCAN single point, 74 runs (spin-polarised): from 28 s (60 atoms, 2×2×2 k-mesh) to 2.3 min (100 atoms, 2×2×2 k-mesh) on 16 vCPUs, summing to 76 min.", "PBEsol+U single point, 4 runs (20 atoms, spin-polarised): from 7 s (18 k-points, light settings) to 15 s (32 k-points) on 4 vCPUs (AMD EPYC), summing to 46 s.", "PBEsol+U single point, 2 runs (20 atoms, spin-polarised): 11 s (120 k-points) and 16 s (128 k-points) on 16 vCPUs (AMD EPYC).", "PBEsol+U search for the lowest filling of the orbitals, 2 runs (20 atoms, 12 k-points, spin-polarised, light settings): 7 to 24 s each on 4 vCPUs (AMD EPYC).", "PBEsol+U relaxation (20 atoms, 60 k-points, spin-polarised, 8 steps): 22 s on 16 vCPUs (AMD EPYC).", "PBEsol+U single point with band energies, 3 runs (20 atoms, 120 k-points, spin-polarised): from 14 s (bands at 9 k-points) to 46 s (bands at 130 k-points) on 16 vCPUs, summing to 78 s.", "PBEsol+U DFPT permittivity and Born charges with their ground state (20 atoms, 120 k-points, further k-points of its own for the field's response, spin-polarised): 1.7 min on 16 vCPUs (AMD EPYC).", "phono3py and FourPhonon, phonon Boltzmann transport with three-phonon scattering and randomly sampled four-phonon processes, after a fit of force constants to given forces (10 atoms, 770 three-phonon q-points): 4.4 min on 16 vCPUs (AMD EPYC).", "Together these used 23 vCPU-hours."]}}